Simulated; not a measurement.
{"material": "amorphous Si₀.₇Ti₀.₃O₂ on SiGe₃", "family": "amorphous insulators on silicon, germanium and other cubic channels", "design": {"channel": "SiGe3", "host": "Si", "guest": "Ti", "share": 0.3, "nitrogen": 0}, "what": "one cell of amorphous Si₀.₇Ti₀.₃O₂", "formula": "Ti11O74Si26", "method": "Quenched from the melt with the learned potential PET-MAD, which also gave the vibrations, and relaxed with its cell in r²SCAN (our DFT code). The gap with vibrations is from one snapshot, so its difference from the gap at rest is noisy. A gap is at Γ. It passes over one filled level for every 20 anions, and up to as many empty ones that are spread over fewer than ten atoms. The optical permittivity is from r²SCAN in VASP.", "check_against_measurements": {"summary": "This method failed its check, against internal photoemission from one group on 12 channels and photoemission from seven groups on silicon. Between channels, a change in the insulator's conduction edge over the channel's valence edge was 0.68 eV off (root mean square), where 0.5 was allowed and predicting no change gives 0.70. A change of insulator was 0.69 eV off for electrons, against 0.64, and 0.87 for holes, against 0.92. Without silica, both were about twice as far off as predicting no change. Against internal photoemission, the conduction edges of insulators other than silica lay 0.5 eV too low on silicon, on average, and 0.5 eV too high on germanium. Barriers for holes were 0.7 eV too high on average, and Al₂O₃'s and HfO₂'s on silicon 0.9 to 2.3 eV too high. Nine of the alloy channels weren't compared, SiGe among them. The channel's gap, which the barrier for electrons subtracts, is unchecked, as are the density, the permittivity and the bonds.", "properties": {}}, "caveats": ["By our own rule, a cell is partly crystallised if its cations' strongest Bragg peak is over half a perfect crystal's. Glassy ones have 0.15 to 0.4 of it, and some lie between.", "The hybrid's gaps of these glasses can miss those of real films by about 2 eV either way. Silica's is 9.9 eV against a measured 8.9 (Afanas'ev and Stesmans, 2000)."], "quench_ps": 13.8, "partly_crystallised": false, "density_g_cm3": 2.383, "optical_permittivity_zz": 2.594, "gap_ev": {"r2scan": 4.166, "hse06": 5.468, "dielectric_dependent_pbe0": 7.676, "dielectric_dependent_pbe0_with_vibrations": 7.068}, "cations": {"Si": {"anions_around": 4.0, "median_bond_angstrom": 1.62}, "Ti": {"anions_around": 4.636, "median_bond_angstrom": 1.824}}, "largest_force_left_ev_angstrom": 0.035, "structure_from_learned_potential": {"lattice_angstrom": [[11.93, 0.0, 0.0], [0.0, 11.93, 0.0], [0.0, 0.0, 11.93]], "sites_fractional": [["Si", 0.5298, 0.777, 0.9726], ["O", 0.5711, 0.8073, 0.4347], ["O", 0.6919, 0.8246, 0.2473], ["Ti", 0.0718, 0.4677, 0.0602], ["Ti", 0.4387, 0.1442, 0.2705], ["Ti", 0.9019, 0.639, 0.4591], ["Ti", 0.667, 0.6536, 0.5354], ["O", 0.545, 0.4256, 0.3107], ["O", 0.8943, 0.1928, 0.1779], ["O", 0.3392, 0.2005, 0.7788], ["O", 0.378, 0.8512, 0.3405], ["O", 0.2572, 0.5736, 0.8562], ["Si", 0.9986, 0.1324, 0.7555], ["O", 0.5114, 0.3585, 0.6172], ["Si", 0.4322, 0.1182, 0.826], ["O", 0.0226, 0.8211, 0.7338], ["O", 0.3867, 0.5822, 0.6879], ["O", 0.0194, 0.0954, 0.6247], ["O", 0.6289, 0.0968, 0.0057], ["O", 0.7793, 0.6456, 0.8431], ["Ti", 0.4315, 0.3562, 0.0585], ["O", 0.5067, 0.9045, 0.0074], ["O", 0.9735, 0.5116, 0.4187], ["O", 0.9709, 0.603, 0.7401], ["O", 0.2724, 0.7534, 0.1488], ["O", 0.4723, 0.4921, 0.1137], ["Si", 0.284, 0.6502, 0.7417], ["O", 0.9967, 0.7374, 0.1219], ["Si", 0.5107, 0.0344, 0.0362], ["O", 0.3244, 0.3831, 0.951], ["Ti", 0.0299, 0.4276, 0.3093], ["O", 0.0293, 0.169, 0.9998], ["O", 0.1788, 0.4553, 0.3244], ["O", 0.747, 0.2564, 0.8971], ["Si", 0.6353, 0.3048, 0.5942], ["Si", 0.4955, 0.5304, 0.2422], ["O", 0.7262, 0.9606, 0.4302], ["Si", 0.8111, 0.3166, 0.7941], ["Si", 0.0413, 0.6995, 0.6752], ["O", 0.2116, 0.6723, 0.3753], ["O", 0.7924, 0.6467, 0.1627], ["O", 0.1956, 0.5475, 0.0811], ["O", 0.1057, 0.421, 0.9205], ["Si", 0.17, 0.0606, 0.3079], ["O", 0.4216, 0.0001, 0.7612], ["O", 0.8008, 0.8561, 0.7739], ["Si", 0.6724, 0.7066, 0.1804], ["Si", 0.9293, 0.8861, 0.8102], ["O", 0.966, 0.6007, 0.9575], ["O", 0.786, 0.1584, 0.3772], ["O", 0.3007, 0.1026, 0.311], ["Si", 0.1413, 0.0903, 0.5658], ["Si", 0.6385, 0.3376, 0.3476], ["O", 0.9354, 0.7054, 0.3231], ["Si", 0.6941, 0.8411, 0.382], ["O", 0.1639, 0.9252, 0.2872], ["O", 0.1692, 0.6561, 0.6693], ["Si", 0.2218, 0.2415, 0.728], ["O", 0.5409, 0.5702, 0.5107], ["O", 0.4127, 0.7084, 0.9701], ["O", 0.6625, 0.7226, 0.667], ["O", 0.4118, 0.8832, 0.556], ["Ti", 0.3326, 0.911, 0.6788], ["Si", 0.8482, 0.2445, 0.2931], ["O", 0.6007, 0.7802, 0.8575], ["O", 0.994, 0.712, 0.5505], ["O", 0.6768, 0.3592, 0.4754], ["O", 0.5567, 0.3068, 0.9924], ["O", 0.4858, 0.0467, 0.168], ["Si", 0.2675, 0.547, 0.3715], ["Si", 0.8904, 0.5678, 0.8419], ["O", 0.5559, 0.1748, 0.814], ["O", 0.1023, 0.1303, 0.2158], ["O", 0.9097, 0.2339, 0.7558], ["O", 0.3157, 0.4926, 0.4866], ["O", 0.588, 0.6292, 0.253], ["Si", 0.0231, 0.1988, 0.1253], ["O", 0.2271, 0.3773, 0.7463], ["Si", 0.6257, 0.2093, 0.9274], ["Si", 0.7129, 0.7522, 0.7885], ["O", 0.6166, 0.7239, 0.061], ["Si", 0.2307, 0.4367, 0.8689], ["O", 0.7481, 0.3376, 0.2674], ["Si", 0.9223, 0.6566, 0.2008], ["O", 0.6362, 0.1686, 0.569], ["O", 0.1229, 0.0808, 0.4336], ["O", 0.9755, 0.5292, 0.1878], ["O", 0.2102, 0.206, 0.5971], ["Ti", 0.6579, 0.0994, 0.4351], ["O", 0.8595, 0.437, 0.8387], ["O", 0.7234, 0.3373, 0.6923], ["Ti", 0.2467, 0.798, 0.2914], ["O", 0.1201, 0.1813, 0.7944], ["O", 0.9513, 0.0185, 0.8141], ["O", 0.3153, 0.7808, 0.7599], ["O", 0.5729, 0.2145, 0.343], ["O", 0.1451, 0.7423, 0.9562], ["O", 0.0632, 0.3394, 0.1476], ["O", 0.7641, 0.7403, 0.4398], ["Si", 0.4655, 0.8957, 0.4328], ["O", 0.3762, 0.5666, 0.2913], ["O", 0.9568, 0.3017, 0.3519], ["Si", 0.0146, 0.7317, 0.9891], ["O", 0.786, 0.5671, 0.5444], ["O", 0.4074, 0.2629, 0.1776], ["O", 0.5101, 0.0216, 0.402], ["Ti", 0.4362, 0.4898, 0.578], ["O", 0.2131, 0.9863, 0.622], ["O", 0.9413, 0.8287, 0.9332], ["Ti", 0.2685, 0.6762, 0.0216], ["O", 0.415, 0.0973, 0.9606]]}, "structure_after_r2scan": {"lattice_angstrom": [[11.759, -0.09, -0.134], [-0.09, 11.762, 0.185], [-0.134, 0.185, 12.3]], "sites_fractional": [["Si", 0.5336, 0.7767, 0.9707], ["O", 0.5701, 0.8008, 0.432], ["O", 0.6896, 0.8291, 0.2482], ["Ti", 0.0696, 0.4704, 0.0613], ["Ti", 0.4419, 0.1352, 0.2634], ["Ti", 0.9109, 0.6412, 0.4552], ["Ti", 0.6755, 0.6486, 0.5374], ["O", 0.5383, 0.4256, 0.3152], ["O", 0.885, 0.1991, 0.1808], ["O", 0.3404, 0.2036, 0.7803], ["O", 0.3713, 0.847, 0.3464], ["O", 0.2592, 0.5734, 0.8561], ["Si", 0.9956, 0.1312, 0.7474], ["O", 0.5062, 0.3498, 0.6119], ["Si", 0.4319, 0.1176, 0.829], ["O", 0.0178, 0.8265, 0.7315], ["O", 0.3828, 0.5753, 0.6857], ["O", 0.0185, 0.0941, 0.6225], ["O", 0.6274, 0.1052, 0.0159], ["O", 0.7741, 0.6397, 0.8452], ["Ti", 0.4395, 0.356, 0.0534], ["O", 0.5155, 0.9075, 0.9962], ["O", 0.9834, 0.5152, 0.416], ["O", 0.9679, 0.6087, 0.7453], ["O", 0.2676, 0.7661, 0.1478], ["O", 0.4741, 0.4903, 0.1158], ["Si", 0.2863, 0.6475, 0.7425], ["O", 0.9982, 0.7431, 0.1165], ["Si", 0.5093, 0.0339, 0.0371], ["O", 0.324, 0.3798, 0.9537], ["Ti", 0.0326, 0.4303, 0.3083], ["O", 0.0289, 0.1682, 0.0138], ["O", 0.1856, 0.4456, 0.3207], ["O", 0.7541, 0.2503, 0.8925], ["Si", 0.6323, 0.2989, 0.5918], ["Si", 0.494, 0.5301, 0.2397], ["O", 0.7279, 0.9559, 0.4317], ["Si", 0.8112, 0.3142, 0.7888], ["Si", 0.0389, 0.7047, 0.6772], ["O", 0.2045, 0.6672, 0.3658], ["O", 0.7959, 0.6522, 0.1699], ["O", 0.1984, 0.5496, 0.0834], ["O", 0.1043, 0.4225, 0.9285], ["Si", 0.1672, 0.0636, 0.316], ["O", 0.424, 0.001, 0.7631], ["O", 0.7927, 0.8539, 0.771], ["Si", 0.6746, 0.712, 0.1802], ["Si", 0.9232, 0.8854, 0.8061], ["O", 0.9633, 0.5989, 0.9595], ["O", 0.7849, 0.159, 0.3784], ["O", 0.3013, 0.1037, 0.3081], ["Si", 0.1436, 0.0935, 0.5695], ["Si", 0.6347, 0.3375, 0.3509], ["O", 0.946, 0.7138, 0.3212], ["Si", 0.6933, 0.8381, 0.3794], ["O", 0.1558, 0.9269, 0.2965], ["O", 0.1678, 0.6609, 0.6739], ["Si", 0.2195, 0.2427, 0.7323], ["O", 0.5462, 0.5651, 0.5142], ["O", 0.4136, 0.7081, 0.9785], ["O", 0.6628, 0.7135, 0.666], ["O", 0.4185, 0.8868, 0.5551], ["Ti", 0.3408, 0.9112, 0.6764], ["Si", 0.8446, 0.2478, 0.2935], ["O", 0.594, 0.7697, 0.8544], ["O", 0.9946, 0.7159, 0.553], ["O", 0.6741, 0.3561, 0.4757], ["O", 0.5647, 0.3175, 0.9825], ["O", 0.4797, 0.0331, 0.1646], ["Si", 0.2694, 0.5454, 0.3648], ["Si", 0.8891, 0.5669, 0.8437], ["O", 0.5583, 0.1737, 0.8199], ["O", 0.0924, 0.1357, 0.2304], ["O", 0.9099, 0.2366, 0.745], ["O", 0.3192, 0.4963, 0.4804], ["O", 0.5884, 0.6304, 0.248], ["Si", 0.0167, 0.2003, 0.1325], ["O", 0.2189, 0.3786, 0.7548], ["Si", 0.6295, 0.2124, 0.9287], ["Si", 0.7062, 0.7456, 0.7866], ["O", 0.6257, 0.7304, 0.0597], ["Si", 0.2282, 0.4362, 0.8735], ["O", 0.7442, 0.344, 0.2728], ["Si", 0.9289, 0.6644, 0.2035], ["O", 0.6353, 0.1616, 0.568], ["O", 0.1321, 0.0852, 0.4404], ["O", 0.9817, 0.5362, 0.1913], ["O", 0.2082, 0.2129, 0.6041], ["Ti", 0.6586, 0.0955, 0.4375], ["O", 0.8605, 0.4344, 0.8348], ["O", 0.7184, 0.335, 0.6904], ["Ti", 0.2392, 0.7995, 0.2882], ["O", 0.1186, 0.1741, 0.794], ["O", 0.9425, 0.0199, 0.8086], ["O", 0.3263, 0.7785, 0.7579], ["O", 0.5714, 0.2107, 0.3431], ["O", 0.1441, 0.7431, 0.9546], ["O", 0.0571, 0.3437, 0.1502], ["O", 0.7665, 0.7345, 0.4334], ["Si", 0.4648, 0.8909, 0.4329], ["O", 0.3749, 0.5713, 0.2842], ["O", 0.9566, 0.3031, 0.3512], ["Si", 0.0126, 0.7328, 0.9878], ["O", 0.7975, 0.5645, 0.5438], ["O", 0.4204, 0.2551, 0.1669], ["O", 0.5118, 0.0168, 0.3944], ["Ti", 0.435, 0.4875, 0.5784], ["O", 0.217, 0.9878, 0.6253], ["O", 0.9371, 0.8269, 0.9268], ["Ti", 0.2678, 0.6833, 0.0288], ["O", 0.412, 0.096, 0.9595]]}, "run_times": ["r²SCAN and HSE06 on the channel's crystal in our DFT code (8 atoms): 227 s on 16 vCPUs (AMD EPYC).", "melt, quench and vibrations of the glass with PET-MAD, 6 runs (111 atoms): 951 to 2,157 s each on 4 vCPUs (AMD EPYC, Intel Xeon).", "r²SCAN relaxation of the glass in our DFT code, 6 runs (111 atoms): 108 to 285 s each on 16 vCPUs (AMD EPYC).", "levels of the glass in our DFT code, once with HSE06 and twice with dielectric-dependent PBE0, 6 runs (111 atoms): 272 to 908 s each on 16 vCPUs (AMD EPYC, Intel Xeon).", "melt and quench of the insulator on the channel with PET-MAD, 10 runs (236 atoms): 783 to 1,520 s each on 16 vCPUs (AMD EPYC, Intel Xeon).", "r²SCAN relaxation of the stack in our DFT code, 10 runs (236 atoms): 188 to 574 s each on 16 vCPUs (AMD EPYC, Intel Xeon)."]}